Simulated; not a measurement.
{"material": "amorphous SiO₂/largely crystalline HfO₂ with an oxide layer of 50% Lu and 50% Tl", "family": "dipole layers between amorphous silica and largely crystalline hafnia", "design": {"dopant": "Tl", "codopant": "Lu", "share": 50}, "added_cations_1e14_per_cm2": {"Lu": 3.63, "Tl": 3.63}, "method": "Learned potentials made this structure. NEP89 quenched the two films, and PET-MAD relaxed them, and then, with every mass set to 25 u, melted the middle of the stack at 5000 K, held it at 3200 K for 4.5 ps, cooled it to 1400 K in 9 ps and then to 100 K, and relaxed it. r²SCAN at 500 eV (PAW, Γ point, dipole correction) then relaxed it for up to 12 steps, towards 0.12 eV/Å. Atoms tagged 0 stayed where the potentials put them, and those tagged 2 moved as one body. The undoped stacks' and crystalline oxides' values were calculated beforehand in the DFT code, with the same PAW files. A threshold shift is the vacuum step of a blank, which is the same stack with a layer of HfO₂, less this stack's.", "check_against_measurements": "This method missed its check: for six elements, differences between mean shifts were 0.32 V off, where 0.25 was allowed and predicting no change gives 0.44. That supports a large change's direction, and not its size. The other quantities are unchecked. No measured shift was compared for Lu. No measured shift was compared for Tl.", "limits": "There is no silicon channel, gate metal or fixed charge, and the layer was put at the interface by hand. The potentials have no explicit long-range electrostatics. PET-MAD's energies favour large dipoles more than r²SCAN's do, so it probably exaggerates differences between layers. The slab's free faces can set its gap. The melt's height is fixed by an assumed volume for each oxide, which the added thickness mostly repeats.", "note": "This is one small glass. Its step scatters from glass to glass by 0.6 to 1.2 V, depending on the layer, so only the mean of many is a prediction. A state's shares are as the DFT code divides it among the atoms, and another division would give other shares.", "zero_of_the_shifts": "The blank only adds HfO₂ to HfO₂, which should shift nothing, yet its vacuum step lies 0.26 ± 0.05 V from that of the stack with no layer, for an unknown cause. So the zero of these shifts is unsure by about that much, and those from the blank were mostly more negative than the measured ones.", "threshold_shift_of_all_cells_V": {"mean": -0.734, "standard_error": 0.084, "cells": 125, "mean_from_the_stack_with_no_layer": -0.454}, "r2SCAN": {"vacuum_step_hafnia_less_silica_eV": -1.863, "slab_gap_eV": 2.676, "highest_filled_state_shares": {"O": 0.91, "Si": 0.04, "Hf": 0.0, "Tl": 0.05, "Lu": 0.0}, "lowest_empty_state_shares": {"O": 0.4, "Si": 0.0, "Hf": 0.6, "Tl": 0.0, "Lu": 0.0}, "threshold_shift_V": 0.446, "largest_force_left_eV_per_angstrom": 0.114, "dopants": {"Lu": {"effective_coordination_number": 5.11, "oxygen_bond_angstrom": 2.192, "share_of_its_oxygens_on_Si": 0.89, "share_of_its_oxygens_on_Hf": 0.28}, "Tl": {"effective_coordination_number": 3.51, "oxygen_bond_angstrom": 2.606, "share_of_its_oxygens_on_Si": 0.67, "share_of_its_oxygens_on_Hf": 0.4}}, "Si_O_Si_bridges": 39, "oxygens_on_one_Si": 19, "O_O_bonds": 0}, "structure_from_the_learned_potentials": {"cell_angstrom": [10.5, 10.5, 29.0], "elements": "O O O O O O Si O O O O O Si Si O O Si O O Si O O Si Si O O O Si O Si Si O O O O O Si O O O Si O O Si Si Si O Si Si Si Si Si O O Si Si O O O O O Si O O Si O O O O O O O Hf O Hf Hf O Hf Hf Hf O Hf O O O O O O O Hf Hf O Hf Hf O O O O Hf O O O Hf O O O O Hf O O O O O Hf O O O Hf Hf Hf O Hf O O O Hf Hf O O O O O O O O O O Hf Hf O O O Hf O Tl O Lu O Tl O O Tl Tl Lu Lu O O O O Lu", "tags": "1101110100001111010000111111010101100110101000101111100111111001100000012111212122221221212121112122112121121112211121111222212211221222212111221111111111111111", "positions_angstrom": [[8.229, 4.074, 11.452], [10.386, 2.068, 11.439], [5.738, 10.232, 6.244], [5.313, 9.074, 14.885], [8.092, 6.072, 13.432], [4.415, 1.097, 10.713], [6.43, 6.566, 7.473], [2.132, 3.485, 11.676], [1.25, 0.537, 7.357], [0.655, 1.933, 5.237], [3.642, 8.702, 6.682], [6.142, 5.999, 8.994], [5.871, 2.583, 16.362], [5.628, 5.294, 10.313], [10.089, 1.143, 8.998], [5.123, 0.739, 13.327], [0.728, 7.141, 7.874], [2.208, 1.848, 9.43], [9.621, 7.134, 5.327], [8.644, 1.46, 8.212], [10.139, 5.967, 7.631], [3.02, 0.403, 5.564], [3.48, 4.276, 12.054], [2.949, 2.799, 16.731], [0.781, 5.676, 14.514], [9.03, 0.728, 14.029], [9.301, 6.409, 11.095], [1.126, 2.402, 12.38], [0.461, 9.756, 5.132], [4.726, 0.091, 14.765], [0.999, 1.764, 8.394], [4.085, 5.204, 10.845], [2.16, 6.698, 7.221], [0.775, 7.302, 9.524], [5.992, 3.727, 10.14], [4.944, 6.432, 6.758], [1.363, 0.512, 5.741], [7.954, 2.405, 9.291], [6.359, 2.005, 17.886], [7.773, 0.113, 7.986], [3.354, 0.625, 9.566], [8.379, 9.39, 5.815], [6.983, 2.475, 15.114], [7.14, 9.61, 6.872], [4.124, 10.233, 6.622], [3.674, 7.267, 7.393], [0.99, 2.736, 13.962], [10.28, 2.947, 6.222], [0.145, 7.331, 11.041], [8.094, 5.66, 11.879], [8.617, 2.094, 14.771], [7.336, 2.995, 10.653], [3.143, 5.281, 13.271], [0.056, 8.493, 7.278], [9.87, 8.713, 5.825], [5.165, 1.71, 12.025], [3.375, 1.79, 18.05], [1.274, 6.829, 12.15], [8.956, 3.566, 14.15], [10.213, 8.834, 11.468], [9.478, 2.149, 16.138], [9.252, 5.818, 6.275], [8.962, 2.128, 6.76], [6.543, 6.025, 11.451], [1.93, 6.327, 13.593], [9.746, 4.379, 5.631], [3.961, 7.389, 8.988], [6.796, 8.162, 7.536], [7.65, 5.815, 6.68], [4.055, 0.388, 8.115], [0.745, 3.134, 7.537], [2.435, 9.917, 10.055], [5.221, 6.605, 22.338], [7.371, 4.6, 19.113], [5.182, 0.223, 18.326], [8.797, 5.744, 18.297], [5.22, 2.721, 23.811], [6.959, 8.329, 19.65], [3.471, 4.017, 23.441], [1.711, 0.173, 17.827], [1.721, 2.721, 23.814], [6.972, 9.268, 23.439], [10.471, 0.238, 22.053], [6.971, 2.767, 21.857], [5.028, 6.651, 16.297], [5.224, 7.973, 23.809], [5.221, 10.413, 23.863], [10.248, 4.278, 18.522], [3.469, 2.766, 21.856], [1.599, 5.559, 18.587], [3.471, 9.267, 23.439], [8.812, 6.769, 20.191], [6.969, 4.017, 23.441], [0.079, 2.619, 19.692], [6.694, 9.614, 18.107], [1.846, 4.068, 19.874], [3.471, 0.239, 22.05], [3.327, 6.629, 18.204], [8.719, 6.603, 22.339], [10.474, 8.017, 21.853], [1.736, 6.828, 20.246], [5.186, 1.576, 20.155], [10.471, 9.265, 23.44], [1.805, 1.55, 20.271], [3.472, 5.49, 22.052], [0.07, 6.921, 18.19], [0.898, 9.744, 16.387], [1.721, 6.603, 22.337], [0.126, 1.157, 18.408], [8.645, 2.033, 20.132], [8.95, 5.393, 16.295], [8.722, 7.972, 23.81], [8.721, 10.414, 23.868], [6.85, 2.855, 19.705], [3.678, 9.385, 17.67], [2.206, 4.21, 17.067], [10.472, 2.765, 21.859], [3.867, 8.137, 15.862], [10.404, 8.22, 19.804], [3.432, 2.848, 19.862], [7.122, 6.971, 18.104], [5.222, 1.354, 22.339], [3.472, 8.016, 21.854], [1.721, 5.163, 23.864], [5.221, 5.163, 23.866], [5.46, 5.722, 18.048], [1.721, 1.353, 22.341], [8.722, 2.722, 23.814], [6.217, 4.244, 16.704], [1.753, 1.849, 16.25], [8.717, 5.163, 23.867], [6.97, 5.489, 22.052], [5.034, 9.41, 19.934], [6.975, 8.018, 21.854], [1.721, 7.971, 23.808], [6.974, 0.241, 22.051], [1.722, 10.412, 23.867], [3.474, 8.113, 19.649], [10.47, 4.017, 23.443], [6.764, 1.815, 11.646], [5.25, 6.863, 20.01], [8.791, 9.289, 19.684], [8.723, 1.354, 22.342], [10.469, 5.489, 22.053], [3.932, 8.156, 11.109], [3.153, 10.338, 14.986], [0.177, 3.895, 15.575], [4.595, 3.16, 12.496], [9.718, 7.536, 14.88], [1.647, 9.261, 19.353], [4.798, 4.102, 19.184], [8.809, 10.269, 16.948], [7.702, 9.573, 12.754], [1.122, 0.581, 14.647], [0.589, 0.108, 10.883], [5.356, 0.845, 16.105], [4.292, 3.013, 15.906], [2.597, 7.523, 14.474], [1.742, 0.834, 12.545], [7.456, 4.792, 14.968]]}, "structure_after_r2SCAN": {"cell_angstrom": [10.5, 10.5, 29.0], "elements": "O O O O O O Si O O O O O Si Si O O Si O O Si O O Si Si O O O Si O Si Si O O O O O Si O O O Si O O Si Si Si O Si Si Si Si Si O O Si Si O O O O O Si O O Si O O O O O O O Hf O Hf Hf O Hf Hf Hf O Hf O O O O O O O Hf Hf O Hf Hf O O O O Hf O O O Hf O O O O Hf O O O O O Hf O O O Hf Hf Hf O Hf O O O Hf Hf O O O O O O O O O O Hf Hf O O O Hf O Tl O Lu O Tl O O Tl Tl Lu Lu O O O O Lu", "tags": "1101110100001111010000111111010101100110101000101111100111111001100000012111212122221221212121112122112121121112211121111222212211221222212111221111111111111111", "positions_angstrom": [[8.174, 4.051, 11.405], [10.315, 1.969, 11.442], [5.738, 10.232, 6.244], [5.277, 8.867, 14.695], [8.038, 5.986, 13.39], [4.399, 1.01, 10.682], [6.43, 6.566, 7.473], [2.048, 3.416, 11.655], [1.25, 0.537, 7.357], [0.655, 1.933, 5.237], [3.642, 8.702, 6.682], [6.142, 5.999, 8.994], [5.802, 2.339, 16.226], [5.56, 5.255, 10.267], [10.084, 1.138, 8.985], [5.114, 0.623, 13.248], [0.728, 7.141, 7.874], [2.211, 1.837, 9.423], [9.621, 7.134, 5.327], [8.644, 1.46, 8.212], [10.139, 5.967, 7.631], [3.02, 0.403, 5.564], [3.42, 4.182, 11.992], [2.888, 2.533, 16.602], [0.723, 5.471, 14.465], [9.052, 0.562, 14.022], [9.205, 6.4, 11.038], [1.07, 2.305, 12.356], [0.461, 9.756, 5.132], [4.698, -0.107, 14.633], [0.999, 1.764, 8.394], [4.012, 5.117, 10.782], [2.16, 6.698, 7.221], [0.743, 7.286, 9.527], [5.941, 3.692, 10.081], [4.944, 6.432, 6.758], [1.363, 0.512, 5.741], [7.938, 2.418, 9.257], [6.309, 1.783, 17.754], [7.773, 0.113, 7.986], [3.321, 0.587, 9.543], [8.379, 9.39, 5.815], [6.891, 2.274, 14.96], [7.14, 9.61, 6.872], [4.124, 10.233, 6.622], [3.674, 7.267, 7.393], [0.945, 2.572, 13.95], [10.28, 2.947, 6.222], [0.094, 7.255, 11.034], [8.015, 5.627, 11.827], [8.543, 1.929, 14.716], [7.284, 2.974, 10.611], [3.12, 5.179, 13.227], [0.056, 8.493, 7.278], [9.87, 8.713, 5.825], [5.143, 1.632, 11.978], [3.344, 1.54, 17.921], [1.19, 6.664, 12.121], [8.889, 3.388, 14.07], [10.209, 8.754, 11.525], [9.281, 2.05, 16.151], [9.252, 5.818, 6.275], [8.962, 2.128, 6.76], [6.45, 5.963, 11.44], [1.853, 6.156, 13.553], [9.746, 4.379, 5.631], [3.961, 7.389, 8.988], [6.796, 8.162, 7.536], [7.65, 5.815, 6.68], [4.055, 0.388, 8.115], [0.745, 3.134, 7.537], [2.383, 9.877, 9.984], [5.197, 6.332, 22.209], [7.342, 4.321, 18.969], [5.162, -0.025, 18.198], [8.767, 5.487, 18.193], [5.196, 2.448, 23.682], [6.919, 8.085, 19.531], [3.446, 3.744, 23.312], [1.703, -0.096, 17.703], [1.697, 2.449, 23.685], [6.948, 8.995, 23.31], [10.447, -0.035, 21.924], [6.946, 2.494, 21.728], [5.004, 6.47, 16.207], [5.199, 7.7, 23.68], [5.196, 10.14, 23.734], [10.226, 4.008, 18.356], [3.445, 2.493, 21.728], [1.569, 5.296, 18.471], [3.447, 8.994, 23.31], [8.819, 6.475, 20.079], [6.944, 3.744, 23.312], [0.049, 2.343, 19.546], [6.697, 9.401, 18.018], [1.808, 3.799, 19.753], [3.447, -0.034, 21.92], [3.308, 6.345, 18.122], [8.695, 6.33, 22.21], [10.45, 7.745, 21.724], [1.698, 6.554, 20.129], [5.16, 1.308, 20.03], [10.447, 8.992, 23.311], [1.783, 1.283, 20.146], [3.448, 5.217, 21.923], [0.05, 6.656, 18.066], [0.891, 9.495, 16.263], [1.696, 6.33, 22.208], [0.094, 0.853, 18.309], [8.621, 1.766, 20.004], [8.864, 5.214, 16.198], [8.697, 7.699, 23.681], [8.696, 10.141, 23.739], [6.833, 2.583, 19.568], [3.656, 9.128, 17.542], [2.192, 3.96, 16.959], [10.448, 2.492, 21.73], [3.857, 7.951, 15.728], [10.378, 7.95, 19.676], [3.404, 2.589, 19.734], [7.082, 6.72, 18.016], [5.198, 1.081, 22.21], [3.448, 7.744, 21.726], [1.696, 4.89, 23.735], [5.196, 4.89, 23.737], [5.412, 5.483, 17.933], [1.696, 1.08, 22.212], [8.698, 2.45, 23.685], [6.091, 4.012, 16.568], [1.659, 1.596, 16.18], [8.693, 4.89, 23.738], [6.945, 5.216, 21.922], [4.993, 9.145, 19.806], [6.95, 7.745, 21.725], [1.696, 7.699, 23.679], [6.949, -0.032, 21.922], [1.698, 10.14, 23.738], [3.439, 7.847, 19.535], [10.446, 3.744, 23.314], [6.736, 1.785, 11.603], [5.219, 6.6, 19.915], [8.76, 9.006, 19.61], [8.699, 1.082, 22.213], [10.444, 5.217, 21.924], [3.837, 8.092, 11.114], [3.13, 10.164, 14.874], [0.076, 3.725, 15.551], [4.533, 3.065, 12.438], [9.68, 7.382, 14.854], [1.627, 8.986, 19.239], [4.76, 3.852, 19.078], [8.806, 10.108, 16.842], [7.691, 9.449, 12.663], [1.077, 0.375, 14.518], [0.539, 0.018, 10.83], [5.35, 0.587, 15.996], [4.216, 2.709, 15.743], [2.488, 7.362, 14.438], [1.732, 0.75, 12.462], [7.365, 4.631, 14.857]]}, "run_times": ["melt and quench of 2 cells with the learned potential PET-MAD, 64 runs (160 atoms): 1,968 to 5,215 s each on 4 vCPUs (AMD EPYC, Intel Xeon).", "r²SCAN relaxation, 125 runs (160 atoms): 128 to 1,288 s each on 16 vCPUs (AMD EPYC, Intel Xeon).", "HSE06 single point, 4 runs (160 atoms): 514 to 918 s each on 16 vCPUs (AMD EPYC, Intel Xeon)."]}